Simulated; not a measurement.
{"formula": "Gd3Au3Bi4", "space_group": "I-43d", "property": "refractive index and optical absorption", "method": {"name": "r²SCAN+rVV10 by independent particles, moved to HSE06's gap, without excitons, local fields, phonons or spin–orbit coupling", "program": "dft", "known_error": "We have no test on magnets, and in our tests on 54 other crystals with direct gaps over 1.2 eV, it missed the refractive index measured below the gap by 3% on average."}, "notes": ["In a magnet one shift for all transitions is crude, and those within an ion's own shell, which colour many such crystals, are missing. Its magnetic order, with its orbitals, has less symmetry than the given structure, and so adds to any difference between polarisations. Domains, or warmth, would average that part out. With Bi, spin–orbit coupling could lower the edge by anything from almost nothing to about 1.2 eV, and no value from this spectrum is corrected for that. If p, d or f levels of Au and Bi form a band edge, spin–orbit coupling mixes them, which can brighten a weak or forbidden transition, though not one that parity forbids, and can shrink the spread between polarisations. r²SCAN+rVV10 misplaces the f levels of Gd, so the transitions from or to them are unreliable.", "Spin–orbit coupling, which is left out, may change the gap and this spectrum.", "The onsets share the error of HSE06's gap. In our tests on 56 compounds of Tl, Pb or Bi, HSE06 without spin–orbit coupling missed the measured gap by 0.5 eV on average, and was usually too wide.", "The remaining notes are on the crystal's structure and ground state.", "The ground state's band edges weren't searched for again with spin–orbit coupling, so its gap with that may be too wide. The ground state's two gaps alone don't show whether spin–orbit coupling has inverted the bands.", "Without spin–orbit coupling, the gap in r²SCAN+rVV10 of a compound of Pb, Bi or Po can be far wider than the real one, as it is in PbTe and Bi₂Te₃.", "With spin–orbit coupling a gap in r²SCAN+rVV10 is usually too narrow, unless the bands are inverted, so it needn't be nearer the real one than the gap without.", "r²SCAN+rVV10 can choose the wrong magnetic order, or give one to a crystal that really has none."], "caution": "Some of these results are doubtful; see the notes after them.", "values": {"refractive_index_at_long_wavelengths": 5.26, "electronic_permittivity": 27.6, "refractive_index_at_589_nm": 4.76, "abbe_number": null, "onset_of_direct_absorption_at_1_per_μm_eV": 0.95, "onset_above_band_gap_eV": 0.24, "onset_of_direct_absorption_at_10_per_μm_eV": 1.12, "direct_absorption_at_589_nm_per_μm": 81, "efficiency_of_an_ideal_solar_cell_0.5_μm_thick_by_direct_absorption_percent": 20.3}, "structure": {"cell": {"a": 10.1}, "sites": [["Gd", "12a", 0.375, 0, 0.25], ["Au", "12b", 0.875, 0, 0.25], ["Bi", "16c", 0.0901, 0.0901, 0.0901]], "relaxed_in": "r²SCAN+rVV10", "starting_structure": "a calculated one from the Open Quantum Materials Database"}, "ground_state": {"method": "r²SCAN+rVV10", "program": "dft", "energy_above_hull_meV_per_atom": 0, "magnetic_order": "antiferromagnetic"}, "notes_on_the_results": {"notes": ["Every transition is moved up by 0.20 eV, which makes the least direct gap 0.74 eV, as in HSE06. The band gap in HSE06 is 0.71 eV, and without phonons nothing is absorbed between the two.", "The transition across r²SCAN+rVV10's least direct gap is weak: its Kane energy 2|p|²/m is 0.18 eV, as a mean over polarisations. The first transition at that point whose mean Kane energy is 1 eV or more lies 0.47 eV higher.", "Some polarisation reaches 1 per μm at 0.92 eV, and at 1.02 eV all of them do, a spread of 0.11 eV.", "Up to 8 eV, the mean ε₂, smoothed by 0.1 eV, has a peak of 37 at 2.0 eV.", "Light of 589 nm lies above the direct gap, so the index there is the real part of a complex one, which we haven't tested and which can change fast with the wavelength. The mean index doesn't rise from 656 nm to 486, where it is 5.48 and 3.74, so it has no Abbe number.", "Sunlight (AM1.5G) offers 60.2 mA/cm² above the band gap of 0.71 eV, of which a film 500 nm thick on a mirror, with no reflection at its front, absorbs 51.6. With only the radiative loss of a perfect absorber with that gap, a film's efficiency would be 20.3%.", "The order of its spins splits polarisations that the given structure makes alike, so the spread of the onsets is unsure, and the birefringence may owe something to that order."]}, "run_times": {"this_property": ["HSE06 single point with band energies (40 atoms, 4 k-points, bands at 3 k-points, spin-polarised): 2.2 min on 32 vCPUs (AMD EPYC).", "PBEsol+U single point (40 atoms, 4 k-points, spin-polarised): 35 s on 4 vCPUs (AMD EPYC).", "HSE06 single point (40 atoms, 4 k-points, spin-polarised): 42 s on 32 vCPUs (AMD EPYC).", "r²SCAN+rVV10 single point with independent-particle optics (40 atoms, 54 k-points, 671 bands, k·p interpolation between the k-points, spin-polarised): 12 min on 16 vCPUs (AMD EPYC).", "r²SCAN+rVV10 single point with independent-particle optics (40 atoms, 54 k-points, 1 k-point for the optics, 204 empty bands, spin-polarised): 11 min on 16 vCPUs (AMD EPYC).", "Together these used 7.6 vCPU-hours."]}}